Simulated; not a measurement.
{"formula": "CrO2", "space_group": "Pnma", "property": "Bader charges", "method": {"name": "r²SCAN+U (U = 1 eV on Cr), with Bader's analysis of the density", "program": "our DFT code", "known_error": "In our tests on over 100 crystals, our DFT code's and VASP's mean charges of an element differed by 0.01 e in the median, and by about 0.3 e at most, in perchlorates, where our DFT code's match a calculation with all the electrons."}, "notes": ["A Bader charge is not an oxidation state: in a salt it's usually smaller, and in an alloy it also counts how the atoms share the space.", "Our own script averages the atoms' charges, and gives any maximum of the density on a bond between two like atoms of a non-metal or metalloid to those atoms.", "Electrons between the atoms, as in an electride, count as an atom's unless the density has a maximum there.", "The remaining notes are on the crystal's structure and ground state.", "r²SCAN+U can choose the wrong magnetic order, or give one to a crystal that really has none."], "caution": "The crystal's structure or ground state is in some doubt; see the notes after the results.", "structure": {"cell": {"a": 9.192, "b": 2.928, "c": 4.641}, "sites": [["Cr", "4c", 0.1384, 0.25, -0.0121], ["O", "4c", 0.2786, 0.25, 0.6996], ["O", "4c", 0.4612, 0.25, 0.3043]], "relaxed_in": "r²SCAN+U (U = 1 eV on Cr)", "starting_structure": "a calculated one from the Materials Project"}, "values": {"mean_charges_e": {"Cr": 2.06, "O": -1.03}, "mean_basin_volumes_Å3": {"Cr": 6.9, "O": 12.2}}, "ground_state": {"method": "r²SCAN+U", "program": "our DFT code", "energy_above_hull_meV_per_atom": 76, "magnetic_order": "ferromagnetic"}, "notes_on_the_results": {"notes": ["The remaining notes are on the crystal's structure and ground state.", "The crystal lies 76 meV per atom above another structure of this formula, one from the Materials Project in space group P4_2/mnm.", "The crystal comes out as a metal with its U, which suits insulators: a U favours moments, and an order of charges or orbitals that would open a gap can be missed."]}, "run_times": {"this_property": ["Our DFT code, r²SCAN+U single point with Bader charges (12 atoms, 704 k-points, spin-polarised): 37 s on 16 vCPUs (AMD EPYC)."]}}